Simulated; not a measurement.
{"formula": "Cu2CdSnTe4", "space_group": "I-42m", "property": "point defect", "of": {"defect": "Cd vacancy"}, "method": {"name": "r²SCAN+rVV10 supercell at one k-point, searched from several starting structures in PBEsol, corrected for its size, and set against HSE06's band edges", "program": "VASP 6.6.1, with our DFT code for the band edges and the permittivity, and pydefect 0.10.1 for the correction", "known_error": "This sort of defect wasn't checked systematically, but donors' levels deeper than 0.1 eV were 0.4 eV from measured ones on average, and anion vacancies' 0.6 eV; formation energies were 0.5 eV off for Schottky and Frenkel pairs, nearly all in halides, and a like calculation of neutral oxygen vacancies was 0.8 eV off."}, "notes": ["Charges from +2 to −2 were calculated, in a supercell of 48 atoms whose images lie 11.6 Å apart. There, at one mean-value k-point, away from Γ, VASP relaxed nine defect structures with PBEsol, and then, with r²SCAN+rVV10, the best at each charge that the defect held. A relaxation stops, often at its first step in the second functional, once it is predicted to gain under 4 meV more in the first or 8 meV in the second, and that gain is counted. One that runs out of steps may have up to 50 meV left. The size correction (after Kumagai and Oba) uses a static permittivity of 12.9 to 13.7 by axis, from our DFT code's perturbation theory with r²SCAN. That functional gives this crystal a direct gap of only 0.21 eV, so the permittivity is a rough one, from a coarse k-mesh that avoids the points of high symmetry.", "At a charge of 0 or above, the vacancy's holes can bond the anions around it in many ways. So further starting structures brought those anions together, or moved one towards the empty site. The most promising new structures, if any, were also relaxed in r²SCAN+rVV10, and count where it finds them clearly lower. A still lower one isn't ruled out.", "The remaining notes are on the crystal's structure and ground state.", "r²SCAN+rVV10 puts Cu's and Ag's filled d levels too high, so such a compound's gap is typically 0.6 to 1.1 eV too narrow, and can close.", "With spin–orbit coupling a gap in r²SCAN+rVV10 is usually too narrow, so it needn't be nearer the real one than the gap without."], "caution": "Some of these results are doubtful; see the notes after them.", "values": {"host_band_gap_eV": 0.71, "stable_charges": [0, -1, -2], "further_charges_may_be_stable": true, "transition_levels": [{"charges": "0/-1", "above_valence_band_eV": 0.04, "below_conduction_band_eV": 0.67, "kind": "shallow acceptor"}, {"charges": "-1/-2", "above_valence_band_eV": 0.14, "below_conduction_band_eV": 0.57, "kind": "shallow acceptor"}], "formation_energy_with_fermi_level_at_valence_band_top_eV": {"0": 1.33, "-1": 1.37, "-2": 1.51}, "formation_energy_with_fermi_level_in_mid_gap_eV": 0.8, "growth_for_these_energies": {"favours_the_defect": "most", "chemical_potentials_from_elements_at_0_K_eV": {"Cd": -0.96}, "in_equilibrium_with": ["the phases into which the crystal would decompose, in its place", "solid CdTe from the Materials Project", "solid SnTe from the Materials Project", "solid Sn₄Te₅ (structure by analogy)"]}, "opposite_growth": {"chemical_potentials_from_elements_at_0_K_eV": {"Cd": -0.81}, "in_equilibrium_with": ["the phases into which the crystal would decompose, in its place", "elemental Cu", "solid CdTe from the Materials Project", "solid SnTe from the Materials Project", "solid Cu₅Sn₂Te₇ from the Materials Project"], "adds_to_formation_energy_eV": 0.15}}, "structure": {"cell": {"a": 6.218, "c": 12.299}, "sites": [["Cu", "4d", 0, 0.5, 0.25], ["Cd", "2a", 0, 0, 0], ["Sn", "2b", 0, 0, 0.5], ["Te", "8i", 0.2479, 0.2479, 0.358]], "relaxed_in": "r²SCAN+rVV10", "starting_structure": "a calculated one from the Materials Project"}, "ground_state": {"method": "r²SCAN+rVV10", "program": "our DFT code", "energy_above_hull_meV_per_atom": 12, "magnetic_order": "none"}, "notes_on_the_results": {"notes": ["Aligned by the mean electrostatic potential, HSE06's valence-band top lies 0.39 eV below r²SCAN+rVV10's, and its conduction-band bottom 0.12 eV above r²SCAN+rVV10's, whose gap is 0.19 eV with the supercell's settings. Spin–orbit coupling is left out, and may narrow that gap by up to a few tenths of an eV. Unless it is said below, a deep level stays put while those edges move, so its depth changes by that edge's shift.", "The level (0/−1) is shallow: no deeper state of its hole was found by a search that began in PBEsol, and a hydrogen-like model with a calculated band mass of 0.45 free-electron masses binds it by roughly 0.036 eV. The level (−1/−2) is shallow: no deeper state of its hole was found by a search that began in PBEsol, and a hydrogen-like model with a calculated band mass of 0.45 free-electron masses binds it by roughly 0.14 eV.", "At a charge of −2, its 4 nearest Te (at first 2.82 Å away) move about 0.25 Å inwards.", "These energies put the crystal 12 meV per atom above its competing phases of other formulas, which is within the functional's error, so it is taken as level with them, which narrows the chemical potentials' range or fixes them.", "With the Fermi level at the conduction-band bottom, Cu on Cd's site and a distant vacancy of Cu together cost 0.6 eV less, so there this vacancy may turn into such a pair."]}, "run_times": {"this_property": ["Our DFT code, r²SCAN single point, 2 runs (8 atoms): 9 s (36 k-points) and 13 s (144 k-points) on 4 vCPUs (AMD EPYC).", "Our DFT code, r²SCAN single point with band energies, 4 runs (8 atoms): from 9 s (5×5×5 k-mesh, bands at 3 k-points) to 23 s (5×5×5 k-mesh, bands at 61 k-points) on 4 vCPUs (AMD EPYC), summing to 54 s.", "Our DFT code, HSE06 single point with band energies, 2 runs (8 atoms, 75 k-points): 79 s (bands at 2 k-points) and 1.8 min (bands at 3 k-points) on 16 vCPUs (AMD EPYC).", "Our DFT code, HSE06 single point (8 atoms, 75 k-points): 40 s on 16 vCPUs (AMD EPYC).", "Our DFT code, r²SCAN DFPT permittivity and Born charges with their ground state (8 atoms, 32 k-points): 8.8 min on 4 vCPUs (AMD EPYC).", "Our DFT code, r²SCAN DFPT Γ-point phonons with their ground state (8 atoms, 32 k-points): 29 min on 4 vCPUs (AMD EPYC).", "pydefect, finite-size charge corrections, 5 runs: 2 to 3 s each on 4 vCPUs (AMD EPYC), summing to 12 s.", "Its runs, timed or not, include those on the perfect crystal, and any on an element, but not those behind its hull of competing phases."]}}